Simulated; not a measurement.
{"formula": "BaGa2Cl8", "space_group": "P2/c", "property": "spin–orbit splittings at the band edges", "method": {"name": "r²SCAN with spin–orbit coupling", "program": "dft", "known_error": "In our tests on 11 semiconductors with no atom heavier than tellurium, r²SCAN's split-off energies were typically 5% under the measured ones (in Carrier and Wei, arXiv:cond-mat/0403409), while its gaps are usually too narrow, and its spin splittings have had only one test against measurement (Sakano et al., arXiv:1205.3005)."}, "notes": ["The bands, and so the gap, were made self-consistent with spin–orbit coupling, with no atom moved.", "The crystal has an inversion, which with time reversal keeps every level twofold, so no band's spins are split.", "Coordinates of k are in the reciprocal axes of the conventional cell.", "The remaining notes are on the crystal's structure and ground state.", "The gap of a halide in r²SCAN+rVV10 is typically 25 to 35% too narrow, by our tests."], "structure": {"cell": {"a": 7.636, "b": 7.045, "c": 12.456, "beta": 103.67}, "sites": [["Ba", "2e", 0, 0.1388, 0.25], ["Ga", "4g", 0.2163, 0.2843, 0.9497], ["Cl", "4g", 0.0714, 0.213, 0.6043], ["Cl", "4g", 0.2692, 0.4309, 0.3966], ["Cl", "4g", 0.2956, 0.277, 0.1298], ["Cl", "4g", 0.3588, 0.076, 0.8726]], "relaxed_in": "r²SCAN+rVV10", "starting_structure": "a guess, made by putting other elements into another crystal's structure, and relaxing or resizing it with learned potentials"}, "values": {"r²SCAN_gap_without_the_coupling_eV": 5.02, "r²SCAN_gap_with_the_coupling_eV": 5.02, "valence_top_at": "zone-boundary point k = (0.5, 0, 0)", "conduction_bottom_at": "Γ", "valence_spin_splitting_meV": 0, "valence_spin_splitting_coefficient_α_eV_Å": 0, "conduction_spin_splitting_meV": 0, "conduction_spin_splitting_coefficient_α_eV_Å": 0}, "ground_state": {"method": "r²SCAN+rVV10", "program": "dft", "energy_above_hull_meV_per_atom": 0, "magnetic_order": "none"}, "notes_on_the_results": {"notes": ["Without the coupling, neither edge is a threefold level that lies clear of the other bands, so no split-off energy is given."]}, "run_times": {"this_property": ["r²SCAN single point (22 atoms, 18 k-points): 9 s on 4 vCPUs (AMD EPYC).", "r²SCAN single point (22 atoms, 60 k-points): 8 s on 16 vCPUs (AMD EPYC).", "r²SCAN single point with band energies, 2 runs (22 atoms, 18 k-points): 11 s (bands at 21 k-points) and 33 s (bands at 69 k-points) on 16 vCPUs (Intel Xeon).", "r²SCAN+SOC single point with band energies (22 atoms, 18 k-points, with a search for the band edges over many further k-points): 41 s on 16 vCPUs (Intel Xeon).", "Together these used 25 vCPU-minutes."]}}